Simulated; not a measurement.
{"fragment": "CH3F", "formula": "CH3F", "face": "TiN(100)", "about": "Part of a network of reactions for the thermal atomic layer deposition of TiN on itself. The slab was cut from the crystal at rev-vdW-DF2's lattice (a = 4.230 Å), and is 6.4 Å thick, with its lowest 50% of atoms held and N and Ti outermost. In rev-vdW-DF2 it had the lowest surface energy of 6 endings with the film's own formula, of 6 low-index faces that aren't polar, each in its smallest cell. In rev-vdW-DF2's tests of this slab with Cl, CO and an adatom, a finer k-mesh than the energies' moved an energy of adsorption by up to 0.03 eV (1.4%), a wider cell (where the site was the same) by 0.010 eV (0.5%), and more held layers by 0.12 eV (6.2%), where the percentages are of those energies' mean size. Its low work function can bring the program's warning of density in the vacuum, but 7.5 Å more vacuum moved the energies of NH₃, NH₂ and Br by under 0.001 eV (0.1% of their binding). Vibrations are taken on a rigid slab, so by the reduced mass the stretch of a bond to one of its N, other than H's, can be a quarter or more too low.", "method": "Plane-wave PAW DFT. rev-vdW-DF2 made the structures and vibrations, from starts that learned potentials proposed, and r²SCAN+rVV10, optB88-vdW and RPBE are single points on those structures. optB88-vdW is close kin to rev-vdW-DF2, so their agreement shows little, and RPBE has no dispersion, so it binds large fragments too weakly. A star marks what is adsorbed. Each fragment is alone in its cell on a clean face, where a film that grows is crowded and rough. Energies are electronic, with no zero-point energy unless they say so. The slab is Ti48N48, with its lowest 48 atoms held, in a cell of 1.07 nm² by 22.5 Å, with a dipole correction. Its k-mesh is 2×2 shifted for structures and 3×3 for energies, which are extrapolated from a Gaussian smearing of 0.2 eV. Each energy had a search for lower electronic states. rev-vdW-DF2's also tested for a magnet, and the other methods have spin only where it found one. Free molecules and solids were relaxed in rev-vdW-DF2 too, in cells and meshes of their own, and each method has one cutoff for them and the slab. Atoms count as bonded within 1.22 times the sum of their covalent radii plus 0.1 Å, and hollows of different stacking aren't told apart. Wavenumbers are with the slab held still, so by the reduced mass the stretch of a bond to one of its atoms is too low, by up to about half where that atom is much the lighter.", "search": "The learned potential PET-MAD relaxed 40 starts, which were made by docking it at random sites. It then tried 16 changes to the lowest. Another learned potential relaxed 96 more starts. DFT relaxed 4 of the proposed structures.", "known_errors": ["Against 9 binding energies of H, O and small molecules on Ru, Rh and Ir, derived from measurements, the mean absolute error was 0.33 eV (29% of the mean size) in rev-vdW-DF2, 0.49 (43%) in r²SCAN+rVV10, 0.33 (29%) in optB88-vdW and 0.29 (25%) in RPBE. In rev-vdW-DF2, all of them were too strong. RPBE's error is mostly that of NH₃ and two alkanes, which it binds too weakly or not at all. In rev-vdW-DF2, 7 differences between them of over 0.2 eV (0.61 on average) were 25% off, and 100% had the right sign. So rev-vdW-DF2 missed our pass mark (0.2 eV and 25%, with differences under 50% off and 85% right in sign). Trends between faces are barely tested. No measured case had a halogen, a precursor or a large ligand, or was on Mo or a compound.", "A random 75 early fragments were searched again, about three times as hard and from another seed. In rev-vdW-DF2 that found a state over 0.1 eV lower (3% of a mean formation energy) in 6 of them, by at most 0.8 eV. The larger ones among them had had about 50 to 65 starts on PET-MAD, where later ones have 112."], "adsorption_energy_eV": {"reaction": "CH3F(g) → CH3F*", "rev-vdW-DF2": -0.38, "r²SCAN+rVV10": -0.49, "optB88-vdW": -0.45, "RPBE": 0.06, "range": "0.55 eV, 159% of their mean size (0.11 eV without RPBE)", "signs": "differ, but only by RPBE's"}, "formation_energy_eV": {"reaction": "CH4(g) + HF(g) → CH3F* + H2(g)", "rev-vdW-DF2": 0.73, "r²SCAN+rVV10": 0.71, "optB88-vdW": 0.62, "RPBE": 1.27, "range": "0.65 eV, 78% of their mean size (0.11 eV without RPBE)", "signs": "agree"}, "desorption": {"about": "Whole, by detailed balance with an ideal gas, assuming that every collision sticks with no barrier, on 15 sites a nm². It may react sooner. The adsorbate's atoms vibrate harmonically on a rigid slab, with imaginary modes and those under 50 cm⁻¹ raised to that, which understates the entropy of what is loosely bound.", "°C": [200, 300, 400], "rev-vdW-DF2_zero_point_change_on_adsorbing_eV": 0.03, "free_energy_of_adsorption_at_10_Pa_eV": {"rev-vdW-DF2": [0.69, 0.89, 1.1], "r²SCAN+rVV10": [0.58, 0.78, 0.99], "optB88-vdW": [0.62, 0.82, 1.03]}, "log10_rate_constant_per_s": {"rev-vdW-DF2": [11.5, 12.0, 12.3], "r²SCAN+rVV10": [10.3, 11.0, 11.5], "optB88-vdW": [10.7, 11.3, 11.8], "range": [1.2, 1.0, 0.8]}, "unbound_at_this_structure_or_too_weakly_bound_for_a_rate_in": ["RPBE"]}, "in_rev-vdW-DF2": {"bonded": "F to 1 Ti", "bonds_to_the_slab_Å": {"F5–Ti(s)": [2.37]}, "own_bonds_Å": {"C1–H2": 1.1, "C1–H3": 1.1, "C1–H4": 1.1, "C1–F5": 1.42}, "bader_charge_e": -0.04, "bader_charges_e": {"C1": 0.5, "H2": 0.04, "H3": 0.04, "H4": 0.04, "F5": -0.67}, "work_function_eV": {"clean": 3.17, "with_it": 2.71}, "d_band_centre_of_the_bonded_atoms_when_clean_eV": 0.79, "largest_move_of_a_slab_atom_Å": 0.04, "wavenumbers_cm-1": "53 68 79 108 132 185 946 1143 1144 1408 1424 1445 2952 3045 3058", "structure_Å": "C1 0.00 0.00 3.04; H2 0.17 0.25 4.09; H3 0.44 -0.97 2.78; H4 -1.07 0.04 2.78; F5 0.66 0.99 2.27; Ti(s) 0.64 0.97 -0.11"}, "run_times": ["a search for a fragment's poses with the learned potential PET-MAD (101 atoms): 192 s on 16 vCPUs (Intel Xeon).", "relaxations with a learned potential, and not DFT (101 atoms): 20 s on one shared H100.", "rev-vdW-DF2 relaxation of a slab, 5 runs (96 to 101 atoms): 72 to 243 s each on 16 vCPUs (AMD EPYC, Intel Xeon).", "rev-vdW-DF2 single point on a slab, with a search for lower electronic states, 3 runs (96 to 101 atoms): 50 to 498 s each on 16 vCPUs (AMD EPYC, Intel Xeon).", "r²SCAN+rVV10 single point on a slab, with a search for lower electronic states, 2 runs (96 to 101 atoms): 131 to 291 s each on 16 vCPUs (AMD EPYC).", "optB88-vdW single point on a slab, with a search for lower electronic states, 2 runs (96 to 101 atoms): 105 to 109 s each on 16 vCPUs (Intel Xeon).", "RPBE single point on a slab, with a search for lower electronic states, 2 runs (96 to 101 atoms): 47 to 136 s each on 16 vCPUs (Intel Xeon).", "rev-vdW-DF2 force constants of an adsorbate by finite differences in the DFT code (101 atoms): 996 s on 16 vCPUs (Intel Xeon)."]}